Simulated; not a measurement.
{"series": "Sharp joins of Al3Sc and TiN", "what_changes": "their faces or their orientation, and with those the strains of the match", "about": "These values are gathered from the members' own records, and the series may have further members that aren't given here. A pair of members is compared in the methods that have both. The methods disagree on it if two put it in opposite orders, each by more than any stated margin, and it's otherwise too close to tell if one is within that margin. Signs are counted likewise. A percentage is null where the mean size is within the margin. Agreement between methods doesn't show that they're right.", "quantities": [{"quantity": "the specific resistance at 300 K, in fΩ m²", "methods_and_checks": ["Landauer transmission at zero bias between perfect leads, by plane-wave DFT, with every method on one structure. The value is 1/G − (1/G₁ + 1/G₂)/2, where G₁ and G₂ are the ballistic conductances of the two leads alone. This method missed its lab check. On sharp joins of 27 pairs of elemental metals, the main method differed from the resistances measured in cold, mostly sputtered multilayers by a factor of 1.8 on average, with 16 too high, and several off by over threefold. A magnet counted by a quarter of the sum of its two spins' resistances. Without the 4 pairs that mix most in those samples the mean factor was 1.6. Where two pairs' measurements differ by over 75%, it ordered them rightly 83% of the time. Through a layer of h-BN it was many orders of magnitude under the one measurement, whose transferred sheet may not have been in clean contact. We found no usable measurement for a conducting liner, a residue or a compound's join."], "members": [{"member": "N-terminated TiN(111) | Al3Sc(111)", "note": "4:1 cells of TiN:Al3Sc, with their closest rows of metal atoms 0° apart and strains of up to 1.8%.", "r²SCAN": 2.64, "PBEsol": 2.42, "LAK": 2.76}, {"member": "Ti-terminated TiN(111) | Al3Sc(111)", "note": "4:1 cells of TiN:Al3Sc, with their closest rows of metal atoms 0° apart and strains of up to 1.8%. Other forms, in r²SCAN: 3.15 (0.04 J/m² higher).", "r²SCAN": 3.35, "PBEsol": 3.88, "LAK": 3.02}, {"member": "TiN(001) | Al3Sc(111)", "note": "10:3 cells of TiN:Al3Sc, with their closest rows of metal atoms 0° apart and strains of up to 1.8%.", "r²SCAN": 2.8, "PBEsol": 2.74, "LAK": 2.88}], "agreement": {"margin": 0.02, "all methods": {"on_each_member's_sign": {"agree": 3, "disagree": 0}, "on_each_pair's_order": {"agree": 3, "disagree": 0}}, "PBEsol against r²SCAN": {"on_each_member's_sign": {"agree": 3, "disagree": 0}, "on_each_pair's_order": {"agree": 3, "disagree": 0}, "mean_difference": 0.0833, "mean_absolute_difference_as_percent_of_the_mean_size": 9.2, "mean_absolute_difference_in_changes_between_members_as_percent_of_their_mean_size": 105.6}, "LAK against r²SCAN": {"on_each_member's_sign": {"agree": 3, "disagree": 0}, "on_each_pair's_order": {"agree": 3, "disagree": 0}, "mean_difference": -0.0433, "mean_absolute_difference_as_percent_of_the_mean_size": 6.0, "mean_absolute_difference_in_changes_between_members_as_percent_of_their_mean_size": 63.4}}}, {"quantity": "the work of adhesion (the least, where several interfaces were parted), in J/m²", "methods_and_checks": ["Plane-wave DFT, at 0 K, with the other methods as single points. Works of adhesion missed our lab check, on 12 similar pairs, nearly all with Cu. Clean cells at 0 K differed from the measurements, most of which were made hot, by 99% of their size on average (10 too high)."], "members": [{"member": "N-terminated TiN(111) | Al3Sc(111)", "note": "4:1 cells of TiN:Al3Sc, with their closest rows of metal atoms 0° apart and strains of up to 1.8%.", "r²SCAN": 4.46, "PBEsol": 5.06, "RPBE": 3.58}, {"member": "Ti-terminated TiN(111) | Al3Sc(111)", "note": "4:1 cells of TiN:Al3Sc, with their closest rows of metal atoms 0° apart and strains of up to 1.8%.", "r²SCAN": 3.92, "PBEsol": 4.05, "RPBE": 3.41}, {"member": "TiN(001) | Al3Sc(111)", "note": "10:3 cells of TiN:Al3Sc, with their closest rows of metal atoms 0° apart and strains of up to 1.8%.", "r²SCAN": 1.27, "PBEsol": 1.43, "RPBE": 0.86}], "agreement": {"margin": 0.05, "all methods": {"on_each_member's_sign": {"agree": 3, "disagree": 0}, "on_each_pair's_order": {"agree": 3, "disagree": 0}}, "PBEsol against r²SCAN": {"on_each_member's_sign": {"agree": 3, "disagree": 0}, "on_each_pair's_order": {"agree": 3, "disagree": 0}, "mean_difference": 0.297, "mean_absolute_difference_as_percent_of_the_mean_size": 9.2, "mean_absolute_difference_in_changes_between_members_as_percent_of_their_mean_size": 14.7}, "RPBE against r²SCAN": {"on_each_member's_sign": {"agree": 3, "disagree": 0}, "on_each_pair's_order": {"agree": 3, "disagree": 0}, "mean_difference": -0.6, "mean_absolute_difference_as_percent_of_the_mean_size": 18.7, "mean_absolute_difference_in_changes_between_members_as_percent_of_their_mean_size": 14.7}}}]}